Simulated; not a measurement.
{"formula": "La3Au4Si4", "space_group": "Immm", "property": "orbital make-up of the electronic states", "method": {"name": "r²SCAN, with Löwdin's projections of the states", "program": "our DFT code", "known_error": "In our tests on 61 crystals, our DFT code and VASP agreed within 0.05 eV on a centre and 1 point on a share nine times in ten, but another choice of orbitals often changes a share by 10 to 60% of itself, and typically moves a centre by 0.1 eV, or by 0.3 for an early metal's d and 0.7 for a metal's p."}, "notes": ["Our DFT code projects the states on free atoms' orbitals, made orthogonal by Löwdin's method, and our own script averages over energy, so counts and shares are approximate.", "A shell's centre is the mean energy of the middle 80% of its filled states, over all its element's atoms, and its marks are the means around their 10% and 90% points. Its count includes its share of the bonds, so a formally empty shell has one too.", "Energies are from the Fermi level, and states are counted down to −12 eV, or −17 for La 5d and Si 3p. A shell may have gaps between its marks, so its centre is a mean and needn't be a level. Weight in a distant band can pull a mark far out, and the centre too.", "Densities of states are of both spins, and are converged to about 5%, except beside narrow peaks and in dips. Those at the Fermi level are averaged over about 0.1 eV, so beside a steep edge they take in its tail.", "The rest of the states lies in shells that aren't named, such as most elements' outer s, or in no orbital, as between the atoms. Most metals' empty p shells aren't projected on, so their neighbours' counts and shares take in part of that weight.", "The d shell of La is wide enough to take in part of the neighbours' states, so its weight in the filled states and at the Fermi level can be too high.", "The f shell of La is empty in the free atom, so its count is mixed in from other states, and its weight in the filled states and at the Fermi level depends much on the projection.", "These states are calculated without spin–orbit coupling, which would split Au 5d."], "caution": "The crystal's structure or ground state is in some doubt; see the notes after the results.", "structure": {"cell": {"a": 4.497, "b": 7.07, "c": 14.667}, "sites": [["La", "2a", 0, 0, 0], ["La", "4j", 0.5, 0, 0.3688], ["Au", "8l", 0, 0.3044, 0.3387], ["Si", "4h", 0, 0.1716, 0.5], ["Si", "4i", 0, 0, 0.2163]], "relaxed_in": "r²SCAN", "starting_structure": "a guess, made by putting other elements into a structure that a learned potential had relaxed, and scaling its cell"}, "values": {"filled_shells": {"La 5d": {"electrons_per_atom": 2.3, "centre_eV": -2.87, "lower_mark_eV": -7.7, "upper_mark_eV": -0.5}, "La 4f": {"electrons_per_atom": 0.2, "centre_eV": -2.2, "lower_mark_eV": -6.0, "upper_mark_eV": -0.4}, "Au 5d": {"electrons_per_atom": 9.5, "centre_eV": -5.12, "lower_mark_eV": -6.3, "upper_mark_eV": -3.5}, "Si 3p": {"electrons_per_atom": 3.0, "centre_eV": -2.9, "lower_mark_eV": -6.4, "upper_mark_eV": -0.7}}, "states_at_the_fermi_level_per_eV_per_atom": 0.26, "mean_states_per_eV_per_atom_in_ranges_from_the_fermi_level": {"−1.5 to 0 eV": 0.53, "−0.3 to 0 eV": 0.27, "0 to 0.3 eV": 0.26, "0 to 1.5 eV": 0.39}, "shares_at_the_fermi_level_percent": {"La 5d": 43, "Si 3p": 30, "Au 5d": 13, "La 4f": 5, "the rest": 10}, "states_at_the_fermi_level_per_eV_per_atom_of_its_element": {"La 5d": 0.41, "La 4f": 0.046, "Au 5d": 0.091, "Si 3p": 0.22}}, "ground_state": {"method": "r²SCAN", "program": "our DFT code", "energy_above_hull_meV_per_atom": 106, "magnetic_order": "none"}, "notes_on_the_results": {"notes": ["Within 1.5 eV of the Fermi level the density of states, per eV and atom and averaged over about 0.1 eV, is highest (0.84) at −1.05 eV. It stays above half of that from −1.98 to −0.53 eV, which reaches beyond those 1.5 eV. Within 1.5 eV of the Fermi level it is lowest (0.22) at +0.40 eV.", "The remaining notes are on the crystal's structure and ground state.", "The crystal lies 106 meV per atom above another structure of this formula, one from OQMD in space group Immm too but with its atoms arranged differently."]}, "run_times": {"this_property": ["Our DFT code, r²SCAN single point with density of states (11 atoms, 8×8×8 k-mesh, 15×15×15 k-mesh for the density of states): 50 s on 16 vCPUs (AMD EPYC)."]}}